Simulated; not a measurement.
{"formula": "Na2(BrO3)(ClO3)", "space_group": "P2_1", "property": "effective masses", "method": {"name": "r²SCAN without spin–orbit coupling or phonons, as the bare bands' conductivity masses, averaged over each edge's carriers at 300 K", "program": "The DFT code and BoltzTraP2 26.3.1"}, "notes": ["A carrier's mass is the harmonic mean over directions.", "The distance to the next band is the least at one k-point, among the states within 0.1 eV of the edge.", "Coordinates of k are in the reciprocal axes of the conventional cell.", "The remaining notes are on the crystal's structure and ground state.", "The gap in r²SCAN is typically 20 to 30% too narrow, by our tests."], "caution": "Some of these results are doubtful; see the notes after them.", "values": {"electron_mass_mₑ": 8.0, "electron_masses_by_direction_mₑ": {"along b": 5.3, "at 16° from [10−1]": 6.1, "at 16° from [101]": 40}, "electron_density_of_states_mass_mₑ": 9.4, "effective_density_of_conduction_states_at_300_K_per_cm3": 7.3e+20, "conduction_bottom_at": "near k = (0.2, 0, −0.4)", "distance_to_the_next_conduction_band_eV": 0.0, "hole_mass_mₑ": 9.7, "hole_masses_by_direction_mₑ": {"along [10−1]": 8.0, "along b": 9.0, "along [101]": 14}, "hole_density_of_states_mass_mₑ": 17, "effective_density_of_valence_states_at_300_K_per_cm3": 1.8e+21, "valence_top_at": "zone-boundary point k = (0.5, 0, 0)", "distance_to_the_next_valence_band_eV": 0.0}, "structure": {"cell": {"a": 6.621, "b": 6.606, "c": 6.619, "beta": 90.88}, "sites": [["Na", "2a", 0.0764, 0, 0.3167], ["Na", "2a", 0.4268, 0.8531, 0.8282], ["Br", "2a", 0.4018, 0.3343, 0.654], ["Cl", "2a", 0.0832, 0.5152, 0.166], ["O", "2a", 0.0017, 0.1281, 0.658], ["O", "2a", 0.0924, 0.9306, 0.95], ["O", "2a", 0.1969, 0.3385, 0.2527], ["O", "2a", 0.2823, 0.5308, 0.7529], ["O", "2a", 0.4014, 0.9367, 0.4625], ["O", "2a", 0.4969, 0.7142, 0.1491]], "relaxed_in": "r²SCAN", "starting_structure": "a calculated one from the Materials Project"}, "ground_state": {"method": "r²SCAN", "program": "dft", "energy_above_hull_meV_per_atom": 127, "magnetic_order": "none"}, "notes_on_the_results": {"on_the_method": {"known_error": "We have no test on bands as narrow as its electrons' and holes', whose masses depend strongly on the functional, and whose real carriers often hop as small polarons."}}, "run_times": {"this_property": ["r²SCAN single point with band energies, 5 runs (20 atoms, 36 k-points): from 16 s (bands at 215 k-points) to 34 s (bands at 288 k-points) on 16 vCPUs, summing to 2.1 min.", "r²SCAN single point with band energies (20 atoms, 36 k-points, bands at 1 k-point): 15 s on 4 vCPUs (Intel Xeon).", "BoltzTraP2, band interpolation and Boltzmann transport (20 atoms, 10 bands, 534 irreducible k-points): 7 s on 4 vCPUs (AMD EPYC).", "Together these used 35 vCPU-minutes."]}}